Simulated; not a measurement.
{"formula": "Ho2CuB4O10", "space_group": "P2_1/c", "property": "band gap and magnetic moments under pressure", "method": {"name": "r²SCAN, from cells of slightly less and more volume with the shape and atoms relaxed, at 0 K", "program": "our DFT code", "known_error": "In our tests of r²SCAN on nine mostly stiff crystals without moments, the gap's dE/d ln V was on average 1.0 eV from the measured one and its dE/dP 7 meV per GPa, though a soft crystal's error per GPa can be many times that, and those tests say nothing of a magnet's slopes; none of those tests used our PAW files with 4f in the core."}, "notes": ["With 4f held in the core, the band edges are those of the other electrons, and the real crystal may have a 4f level between them.", "The remaining notes are on the crystal's structure and ground state.", "Ho is calculated as trivalent, with its 4f electrons held in the core, so their moment and levels are left out. Its PAW file is pslibrary's, regenerated with an added f projector that was set by agreement with VASP.", "r²SCAN can choose the wrong magnetic order, or give one to a crystal that really has none."], "caution": "The crystal's structure or ground state is in some doubt; see the notes after the results.", "structure": {"cell": {"a": 4.548, "b": 7.222, "c": 9.293, "beta": 90.47}, "sites": [["Ho", "4e", 0.0029, 0.1042, 0.6658], ["Cu", "2a", 0, 0, 0], ["B", "4e", 0.4625, 0.7322, 0.0812], ["B", "4e", 0.4702, 0.0982, 0.1613], ["O", "4e", 0.2151, 0.5897, 0.3355], ["O", "4e", 0.2317, 0.6107, 0.0422], ["O", "4e", 0.3222, 0.5878, 0.6378], ["O", "4e", 0.3401, 0.166, 0.2994], ["O", "4e", 0.3549, 0.2209, 0.046]], "relaxed_in": "r²SCAN", "starting_structure": "a measured one from the Crystallography Open Database"}, "values": {"gap_slope_with_pressure_meV_per_GPa": -7.0, "gap_slope_with_log_volume_eV": 1.44, "least_direct_gap_slope_with_log_volume_eV": 1.24, "log_moment_slope_with_log_volume": 0.1, "hydrostatic_bulk_modulus_GPa": 206}, "ground_state": {"method": "r²SCAN", "program": "our DFT code", "energy_above_hull_meV_per_atom": 1, "band_gap_eV": 1.37, "magnetic_order_without_4f_moments": "ferromagnetic", "kind_of_order_is_decided_in_this_method": false}, "notes_on_the_results": {"notes": ["With 2% less and more volume (steps of 0.02 in ln V), and the shape and atoms relaxed, in the same magnetic order, the pressure changes by +4.32 and −3.93 GPa, which is a bulk modulus of 206 GPa. Each 1% of volume changes a by 0.37%, b by 0.38% and c by 0.25%, and the angles too.", "The r²SCAN gap changes by −29 meV when squeezed and by +29 meV when stretched, so dE/d ln V is 1.44 eV and dE/dP is −7.0 meV per GPa.", "The least direct gap changes by −25 meV when squeezed and by +24 meV when stretched, so its dE/d ln V is 1.24 eV and its dE/dP is −6.0 meV per GPa.", "The integral of the spin density's size, which is 0.07 μB per atom, changes by −0.19% when squeezed and by +0.20% when stretched, so d ln m/d ln V is 0.10. The net moment doesn't change.", "The remaining notes are on the crystal's structure and ground state.", "The magnetic order is undecided, since the lowest states are too close to rank with confidence.", "Without a U, the gap in r²SCAN of a compound with moments on an open d shell can be several times too narrow."]}, "run_times": {"this_property": ["Our DFT code, r²SCAN relaxation in a fixed cell, 7 runs (34 atoms, 120 k-points, spin-polarised): from 54 s (3 steps) to 90 s (5 steps) on 16 vCPUs (AMD EPYC), summing to 8.8 min.", "Our DFT code, r²SCAN single point with band energies, 3 runs (34 atoms, 120 k-points, spin-polarised): from 35 s to 37 s (both of those: bands at 47 k-points) on 16 vCPUs (AMD EPYC), summing to 1.8 min.", "Together these used 2.8 vCPU-hours."]}}